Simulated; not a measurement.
{"formula": "Cr3SeBr7", "space_group": "P3m1", "property": "magnetocrystalline anisotropy and orbital moments", "method": {"name": "r²SCAN with spin–orbit coupling, in the projected form, by second variation, without the spins' canting", "program": "dft", "known_error": "On insulators with first-row d³ or high-spin d⁵ ions in our tests, it missed the measured anisotropy by up to 0.35 meV per magnetic atom. On eight of those in the DFT code, second variation missed by up to 0.13 meV, which was half of that crystal's measured value, and gave the wrong sign for one with a tiny anisotropy. r²SCAN has no unique form for spins that can tilt. On 60 random magnets with small cells, in the DFT code but with older PAW data and coarser k-meshes, the spin–orbit part in its multicollinear form, which we trust less, differed from the projected form's by a median of 21%, and had the other sign for 6."}, "notes": ["The anisotropy is for 0 K, and includes the dipolar energy. We haven't tested the orbital moments against measurements.", "An element's sites are numbered as they come in the structure.", "The remaining notes are on the crystal's structure and ground state.", "In our tests on five chlorides and bromides, the gap in r²SCAN with a U was up to 1.5 eV too narrow.", "r²SCAN+U+rVV10 can choose the wrong magnetic order, or give one to a crystal that really has none."], "caution": "Some of these results are doubtful; see the notes after them.", "structure": {"cell": {"a": 7.299, "c": 6.068}, "sites": [["Cr", "3d", 0.1636, 0.8364, 0], ["Se", "1a", 0, 0, 0.2269], ["Br", "1b", "1/3", "2/3", 0.7516], ["Br", "3d", 0.4959, 0.5041, 0.2305], ["Br", "3d", 0.8378, 0.1622, 0.7618]], "relaxed_in": "r²SCAN+U+rVV10 (U = 1 eV on Cr)", "starting_structure": "a calculated one, made by putting other elements into a structure from the Materials Project or the Crystallography Open Database and relaxing it with the learned potential PET-OMat"}, "values": {"anisotropy_constant_MJ_per_m3": 0.0067, "anisotropy_energy_meV_per_magnetic_atom": 0.0039, "easy_axis": "c", "direction_is_clear_of_the_known_error": false, "spin_magnetisation_T": 0.37, "orbital_moments_μB": {"spins along c": {"Cr": 0.012, "Se": 0.009, "Br2": 0.006, "Br3": 0.005}, "spins along a": {"Cr": 0.011, "Se": 0.011, "Br2": 0.005, "Br3": 0.005}}}, "ground_state": {"method": "r²SCAN+U+rVV10", "program": "dft", "energy_above_hull_meV_per_atom": 12, "magnetic_order": "ferromagnetic"}, "notes_on_the_results": {"notes": ["Spin–orbit coupling is added to the collinear state by second variation. In r²SCAN the spin moments within atomic spheres are Cr 2.89, Se −0.19, Br2 −0.04, Br3 −0.04 μB. This calculation leaves out the U, so its moments and gap differ from the ground state's. Without spin–orbit coupling, and on a rough k-mesh, the gap is about 1.7 eV.", "The easy axis comes out as c. Spins at right angles to it, along a, cost 0.0039 meV per magnetic atom more, so K = 0.0067 MJ/m³, to within about 0.0002 from the k-points and their smearing. K is less than semilocal functionals usually miss by in an insulator, so which direction is easier isn't settled.", "In meV per magnetic atom, the energy along a less that along c is made of +0.0311 from spin–orbit coupling in second variation and −0.0272 from the dipolar fields between the atoms (without a sample's shape). Half the change in each element's spin–orbit energy is Cr +0.0231, Se −0.0135, Br +0.0229. That splits what two elements cause together equally between them, and would add up to the first part if second order were exact.", "Orbital moments are means over a site's atoms, projected on orthogonalised (Löwdin) atomic orbitals, in second variation, and positive where parallel to the atom's spin.", "The anisotropy field 2|K|/M would be 0.045 T and the hardness 0.24, but no field, magnetic hardness or energy product is given as a value, since K's sign isn't settled.", "The dipolar part is summed over the spin density of the run without spin–orbit coupling. It leaves out each atom's field on itself, taking an atom to be all the points that lie nearest to it. With touching spheres as the atoms, it would be −0.0264 meV per magnetic atom, in place of −0.0272.", "In its projected form, r²SCAN sees the spin density only along the direction that is being tested, so a tilt of the spins away from that direction has no exchange field. Symmetry lets the spins cant when they lie along some of these directions. The projected form leaves out the energy of that canting, which can exceed the whole anisotropy, and reverse its sign. Second variation in the multicollinear form, which includes canting but can also give an ion a false anisotropy, above all one of spin ½, would make the whole energy along a less that along c +0.0000 meV per magnetic atom, in place of +0.0039.", "The finest k-mesh has 384 points, with a smearing of 0.05 eV. The directions are compared by their free energies at that smearing. The PAW data and the cutoff, of 528 eV, are the defaults of the DFT code."]}, "run_times": {"this_property": ["r²SCAN single point (11 atoms, 48 k-points, spin-polarised): 11 s on 4 vCPUs (AMD EPYC).", "NumPy and SciPy, dipolar sum over the spin density: 5 s on 4 vCPUs (AMD EPYC).", "r²SCAN single point with force-theorem magnetic anisotropy, continued from the converged state, 3 runs (11 atoms, 48 k-points, spin-polarised): from 24 s to 93 s (384-point k-mesh for the non-self-consistent bands) on 4 vCPUs (AMD EPYC), summing to 3.0 min.", "Together these used 13 vCPU-minutes."]}}